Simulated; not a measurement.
{"formula": "Sr2FeSbO6", "space_group": "I4/m", "property": "surface energy and band edges", "of": {"face": "(0 0 1)", "terminations": ["Sr2O2, with FeSbO4 at 2.00 Å beneath it as cut", "FeSbO4, with Sr2O2 at 2.00 Å beneath it as cut"]}, "method": {"name": "r²SCAN+U (U = 2.5 eV on Fe) on a slab, with HSE06 for the band edges that are marked so", "program": "dft", "known_error": "Magnets with a gap are untested, and on ten faces of other crystals ionisation energies were on average 0.8 eV too low in r²SCAN and 0.4 eV off in HSE06, and up to 1.7 and 1.1 too low. No slab in those tests had a U."}, "notes": ["The slab was started in the crystal's magnetic order, and no other was tried at the face.", "The band edges are the crystal's own, and leave out the face's states in the gap, which either side may hold.", "The moments are sizes, for each element's outermost atoms, however deep those lie. Each is within a sphere whose radius is about 0.4 of its atom's shortest bond, so a change in that bond at the face changes the value by that alone.", "The cut breaks 25.7 Sr–O (2.61 to 3.02 Å), 3.2 Fe–O (2.02 Å) and 3.2 Sb–O (1.98 Å) bonds per nm², for the two new faces together.", "The slab's two sides differ, so its energy and stress are their means, and any pair of numbers is in the order of the terminations.", "With a U, the d or f electrons at a face may have several states, and no other was sought.", "The slab is bare and stoichiometric. A learned potential (PET-OMat) chose its cut and starting positions, from which r²SCAN+U relaxed it, with its middle held. A reconstruction may have been missed.", "The values leave out spin–orbit coupling.", "The remaining notes are on the crystal's structure and ground state.", "In our tests on oxides, the gap in r²SCAN with a U missed measured ones by 0.5 eV on average, and was about as often too wide as too narrow.", "r²SCAN+U can choose the wrong magnetic order, or give one to a crystal that really has none."], "structure": {"cell": {"a": 5.582, "c": 8.003}, "sites": [["Sr", "4d", 0, 0.5, 0.25], ["Fe", "2a", 0, 0, 0], ["Sb", "2b", 0, 0, 0.5], ["O", "4e", 0, 0, 0.2524], ["O", "8h", 0.2152, 0.2891, 0]], "relaxed_in": "r²SCAN+U (U = 2.5 eV on Fe)", "starting_structure": "a calculated one from the Open Quantum Materials Database", "slab": {"atoms": 60, "thickness_A": 24.0, "surface_cell": {"a": 5.58, "b": 5.58, "gamma": 90.0}}}, "values": {"mean_surface_energy_J_per_m2": 1.3, "ionisation_energy_eV": [3.85, 5.94], "electron_affinity_eV": [1.36, 3.46], "ionisation_energy_hse06_eV": [4.41, 6.44], "electron_affinity_hse06_eV": [0.94, 2.97], "filled_surface_states_above_valence_top_eV": 0.26, "empty_surface_states_below_conduction_bottom_eV": 1.17, "mean_tensile_surface_stress_averaged_over_directions_N_per_m": 1.8, "outer_atoms_move_out_from_slab_middle_A": [{"O": 0.02, "Sr": -0.16}, {"Fe": -0.09, "Sb": -0.08, "O": -0.04}], "moment_within_spheres_of_topmost_atoms_μB": [{"Fe": 3.92}, {"Fe": 3.89}], "their_moment_within_spheres_in_the_crystal_μB": [{"Fe": 4.01}, {"Fe": 4.01}]}, "ground_state": {"method": "r²SCAN+U", "program": "dft", "energy_above_hull_meV_per_atom": 0, "magnetic_order": "antiferromagnetic"}, "run_times": {"this_property": ["The learned potential PET-OMat, first guess at the structure, which DFT may not use (20 atoms): 11 s on 4 vCPUs (AMD EPYC).", "The learned potential PET-OMat, screening and relaxations of candidate slabs, 4 runs: from 49 s (at most 96 atoms, 1 face) to 8.3 min (at most 200 atoms, 7 faces) on 16 vCPUs, summing to 13 min.", "r²SCAN+U relaxation in a fixed cell, 6 runs (spin-polarised, cell with vacuum): from 25 s (40 atoms, 9 k-points, 5 steps) to 96 s (60 atoms, 9 k-points, 5 steps) on 16 vCPUs (AMD EPYC), summing to 5.8 min.", "r²SCAN+U single point, 11 runs (spin-polarised, cell with vacuum): from 17 s (40 atoms, 9 k-points) to 1.8 min (100 atoms, 9 k-points) on 16 vCPUs (AMD EPYC), summing to 7.5 min.", "r²SCAN+U single point, 3 runs (20 atoms, spin-polarised): from 13 s (48 k-points) to 18 s (63 k-points) on 4 vCPUs (AMD EPYC), summing to 47 s.", "r²SCAN+U single point with band energies, 3 runs (spin-polarised, cell with vacuum): from 72 s (60 atoms, 16 k-points, bands at 20 k-points) to 5.4 min (100 atoms, 9 k-points, bands at 16 k-points) on 16 vCPUs (AMD EPYC), summing to 8.8 min.", "r²SCAN+U single point with band energies (20 atoms, 32 k-points, bands at 1 k-point, spin-polarised): 12 s on 4 vCPUs (AMD EPYC).", "HSE06 single point with band energies (20 atoms, 32 k-points, bands at 2 k-points, spin-polarised): 37 s on 16 vCPUs (AMD EPYC).", "HSE06 single point, 3 runs (spin-polarised, cell with vacuum): from 2.1 min (40 atoms, 9 k-points) to 2.4 min (40 atoms, 6 k-points) on 16 vCPUs (AMD EPYC), summing to 6.8 min.", "Together these used 11 vCPU-hours.", "These runs were for 3 cuts of its faces together."]}}